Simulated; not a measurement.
{"formula": "AgCuAl2S4", "space_group": "I-42m", "property": "Seebeck coefficient against doping and temperature", "of": {"carriers": "holes"}, "method": {"name": "Boltzmann equation at a constant relaxation time, on r²SCAN's bands with spin–orbit coupling", "program": "The DFT code and BoltzTraP2 26.3.1", "known_error": "In our only tests with gaps over 1 eV in r²SCAN, on three oxides and TiCoSb, whose gaps reach 2.2 eV, it fell short of all 14 measured coefficients, typically by a third."}, "notes": ["BoltzTraP2 interpolated the bands from 100 k-points that symmetry leaves distinct, and misses further points near the edges by about 1 meV.", "Each mass is that of one parabolic band with as many holes and the same conductivity or Seebeck coefficient.", "The values without an axis are for grains of all orientations side by side.", "While one sign of carrier conducts, the coefficient depends on how the relaxation time changes with energy, and not on its length. The second set of values has scattering in proportion to the density of states, which in doped crystals missed measurements by more, nearly always falling short, and sometimes had the wrong sign.", "Doping only moves the Fermi level in the static crystal's bands, which is crude at 10²¹ per cm³. Phonon drag and polarons are left out, and whether the crystal can be so doped or so heated isn't calculated.", "The remaining notes are on the crystal's structure and ground state.", "r²SCAN puts Cu's and Ag's filled d levels too high, so such a compound's gap is typically 0.6 to 1.1 eV too narrow, and can close."], "values": {"net_doping_per_cm3": [1e+18, 1e+19, 1e+20, 1e+21], "seebeck_coefficient_microvolt_per_K": {"300 K": [598, 402, 221, 95], "600 K": [728, 530, 336, 166], "900 K": [791, 593, 396, 208]}, "seebeck_coefficient_with_scattering_by_density_of_states_microvolt_per_K": {"300 K": [484, 291, 131, 15], "600 K": [619, 421, 230, 69], "900 K": [695, 498, 302, 123]}, "seebeck_coefficient_by_axis_microvolt_per_K": {"a": {"300 K": [603, 408, 229, 107], "600 K": [742, 544, 350, 178], "900 K": [802, 604, 407, 217]}, "c": {"300 K": [591, 394, 210, 75], "600 K": [705, 507, 312, 142], "900 K": [768, 570, 373, 187]}}, "conductivity_over_relaxation_time_1e18_per_ohm_m_s": {"300 K": [0.018, 0.18, 1.7, 14], "600 K": [0.014, 0.13, 1.3, 11], "900 K": [0.0099, 0.099, 0.98, 8.7]}, "conductivity_over_relaxation_time_by_axis_1e18_per_ohm_m_s": {"a": {"300 K": [0.016, 0.16, 1.5, 14], "600 K": [0.013, 0.13, 1.3, 11], "900 K": [0.01, 0.1, 0.99, 9.1]}, "c": {"300 K": [0.023, 0.23, 2.2, 15], "600 K": [0.015, 0.15, 1.4, 11], "900 K": [0.0098, 0.098, 0.96, 8.1]}}, "fermi_level_below_the_valence_band_top_eV": {"300 K": [-0.1, -0.04, 0.03, 0.14], "600 K": [-0.29, -0.17, -0.05, 0.1], "900 K": [-0.51, -0.33, -0.15, 0.04]}, "conductivity_mass_in_electron_masses": {"300 K": [1.6, 1.6, 1.6, 2.0], "600 K": [2.1, 2.1, 2.1, 2.5], "900 K": [2.8, 2.8, 2.9, 3.2]}, "seebeck_mass_in_electron_masses": {"300 K": [2.2, 2.3, 2.5, 3.4], "600 K": [3.1, 3.1, 3.1, 3.5], "900 K": [3.3, 3.3, 3.4, 3.4]}, "highest_power_factor_over_relaxation_time_1e10_W_per_m_K2_s": {"300 K": 13, "600 K": 31, "900 K": 38}, "doping_at_that_power_factor_per_cm3": {"300 K": 1e+21, "600 K": 1e+21, "900 K": 1e+21}, "seebeck_coefficient_at_that_power_factor_microvolt_per_K": {"300 K": 95, "600 K": 166, "900 K": 208}, "with_a_coefficient_of_at_least_100_microvolt_per_K": {"highest_power_factor_over_relaxation_time_1e10_W_per_m_K2_s": {"300 K": 12}, "doping_at_that_power_factor_per_cm3": {"300 K": 8e+20}, "seebeck_coefficient_at_that_power_factor_microvolt_per_K": {"300 K": 101}}, "gap_of_these_bands_eV": 1.8}, "structure": {"cell": {"a": 5.307, "c": 11.192}, "sites": [["Ag", "2a", 0, 0, 0], ["Cu", "2b", 0, 0, 0.5], ["Al", "4d", 0, 0.5, 0.25], ["S", "8i", 0.2329, 0.2329, 0.3651]], "relaxed_in": "r²SCAN", "starting_structure": "a calculated one from the Alexandria database"}, "ground_state": {"method": "r²SCAN", "program": "dft", "energy_above_hull_meV_per_atom": 39, "magnetic_order": "none"}, "notes_on_the_results": {"notes": ["The bands have a gap of 1.80 eV, against a gap of 1.82 eV without spin–orbit coupling.", "Within 0.3 eV of their top, the valence bands have maxima at Γ (one valley), at Γ (one valley, 0.04 eV lower), at the zone-boundary point k = (0.5, 0.5, 0) (2 valleys, 0.20 eV lower) and at the zone-boundary point k = (0.5, 0.5, 0.5) (2 valleys, in one spin–orbit branch, 0.26 eV lower). Here k is in the reciprocal axes of the conventional cell. Valleys with a barrier of under 15 meV between them count as one. Where the coupling parts the spins, a valley that is named for a point may lie beside it.", "The highest power factor is sought among the dopings of 10¹⁷ to 10²¹ per cm³ that give the coefficient the carriers' own sign, and leave the Fermi level within 0.5 eV of the gap. At 300, 600 and 900 K it is still rising at one of those limits. At 300 K its coefficient is under 100 μV/K in size, so the carriers' own conduction of heat would leave a poor thermoelectric."]}, "run_times": {"this_property": ["r²SCAN+SOC single point with band energies, 2 runs (8 atoms, 75 k-points): 11 s (bands at 30 k-points) and 14 s (bands at 79 k-points) on 16 vCPUs (AMD EPYC).", "r²SCAN+SOC single point with band energies (8 atoms, 75 k-points, bands at 19 k-points): 24 s on 4 vCPUs (Intel Xeon).", "BoltzTraP2, band interpolation and Boltzmann transport (8 atoms, 16 bands, 100 irreducible k-points): 7 s on 4 vCPUs (AMD EPYC).", "BoltzTraP2, band interpolation and search for valleys (8 atoms, 16 bands, 100 irreducible k-points): 3 s on 4 vCPUs (AMD EPYC).", "Together these used 8.9 vCPU-minutes."]}}